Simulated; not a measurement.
{"material": "amorphous Ge₄₂Te₃₅Se₂₃", "family": "selector and phase-change alloys", "design": {"base": "Ge", "second": "Te", "second_percent": 35, "third": "Se", "third_percent": 23, "fourth": null, "fourth_percent": 0}, "nominal_atomic_percent": {"Ge": 42.0, "Se": 23.0, "Te": 35.0}, "method": "One cell of this glass, which learned potentials quenched from the melt and DFT then relaxed. One cell's values scatter about the glass's. The melts were cooled under a load, which was chosen to bring six trial glasses near their measured densities. So fast a quench leaves more disorder than a real glass has, and the composition may really crystallise or unmix. VASP then calculated the cells in r²SCAN+rVV10 at one k-point, without spin. A cell counts as relaxed if no force is over 0.15 eV/Å. A learned potential proposes how the ions follow a strain or a field, and directions in which it slides are pinned. That can leave one cell's modulus a fifth too high. The moduli are Voigt's averages, an upper bound. Neighbours are counted within 0.4 Å of the sum of their covalent radii but not across four-membered rings, and their means are over the atoms. The mean bond length averages each kind of bond's median. The formation energy is from the elements' crystals and molecules, whose runs had their own cutoff and k-meshes, with no correction. The electrons' responses are plain r²SCAN's. The spectrum is of independent electrons on a finer mesh, with the empty bands raised by HSE06's shift. Tauc's line is fitted where α is 100,000 to 400,000 per cm. The index is at 1550 nm, from that spectrum alone. The index leaves out the defects' absorption, below the Tauc gap or under 0.25 eV in r²SCAN. A nearly gapless cell's index can be a fifth from the others'.", "check_against_measurements": {"summary": "Against measurements on chalcogenide films and glasses, this method's mean error, and its root-mean-square error in a change, were: density 3% low and 4% (32 cases, and 1 with no value); Young's modulus 14% low and 20% (32 cases); index 7% high and 11% (18 cases); dielectric constant κ 4% high and 24% (8 cases, and 2 with no value); Tauc gap 22% low and 29% (27 cases). Over amorphous materials of all sorts, they were 1% high and 2% for 50 bond lengths, and 1% high and 13% for 53 coordination numbers. Between like materials the Tauc gap did no better than predicting no change. There were too few cases to judge dielectric constant κ. No formation energy or thermal conductivity was compared.", "properties": {"density": {"bar": "met", "least_change_taken_as_resolved": "10%"}, "Young's modulus": {"bar": "missed, with an error in a change of 20%, against a bar of 13% and 44% for predicting no change", "least_change_taken_as_resolved": "22%"}, "refractive index": {"bar": "missed, with an error in a change of 11%, against a bar of 3.5% and 22% for predicting no change", "least_change_taken_as_resolved": "13%"}, "mean bond length": {"bar": "missed, with an error in a change of 2.7% among films, against a bar of 2% and 22% for predicting no change", "least_change_taken_as_resolved": "4%"}, "mean coordination number": {"bar": "missed, with an error in a change of 13% (15% among films), against a bar of 10% and 69% for predicting no change", "least_change_taken_as_resolved": "17%"}}, "failed": {"Tauc gap, between like materials": "an error in a change of 29%, against a bar of 9% and 24% for predicting no change"}}, "atoms_in_the_cell": {"Ge": 42, "Se": 23, "Te": 35}, "density_g_per_cm3": 5.029, "youngs_modulus_gpa": 20.241, "mean_coordination": 2.84, "mean_bond_length_angstrom": 2.582, "formation_energy_ev_per_atom": -0.036, "refractive_index": 3.862, "tauc_gap_ev": 0.458, "bulk_modulus_gpa": 16.617, "shear_modulus_gpa": 7.803, "hse06_gap_between_levels_at_gamma_ev": 0.749, "failures": ["It gave no response to a field. Its Born charges missed their sum rule by over 0.1 e an atom, as a stalled run's can, and it is left out."], "structure_from_the_learned_potential": {"cubic_cell_side_angstrom": 14.427, "positions_angstrom": {"Ge": [[11.492, 0.503, 4.686], [9.014, 4.942, 9.696], [2.463, 9.825, 4.714], [1.84, 10.675, 8.292], [12.06, 4.652, 5.248], [0.137, 13.466, 6.194], [9.234, 0.561, 9.962], [0.923, 7.477, 4.489], [12.339, 8.303, 6.141], [5.241, 8.881, 12.983], [11.311, 11.026, 1.118], [12.787, 10.535, 13.392], [8.311, 13.129, 4.837], [1.783, 3.258, 10.097], [5.744, 5.125, 10.991], [0.515, 4.015, 3.053], [11.503, 14.216, 12.373], [10.008, 12.175, 12.042], [7.591, 5.455, 2.906], [11.242, 11.517, 5.538], [0.027, 13.056, 0.425], [4.251, 3.141, 10.88], [4.326, 1.389, 7.097], [0.857, 6.927, 10.294], [11.247, 5.219, 2.889], [7.747, 2.025, 4.404], [3.178, 14.42, 12.867], [9.54, 8.374, 12.025], [10.545, 3.418, 12.889], [4.08, 7.818, 9.714], [12.673, 2.985, 1.045], [8.051, 2.329, 8.4], [1.64, 9.777, 0.268], [3.27, 13.454, 2.376], [5.877, 9.624, 5.801], [4.241, 13.155, 7.18], [7.478, 7.975, 8.759], [1.551, 14.125, 9.548], [3.853, 2.914, 3.808], [4.927, 8.239, 2.082], [5.934, 2.167, 2.728], [12.496, 5.893, 11.474]], "Se": [[1.887, 1.576, 8.066], [10.42, 3.311, 1.653], [14.257, 12.316, 12.611], [1.16, 0.817, 11.575], [10.267, 13.477, 6.503], [11.596, 0.33, 9.877], [9.325, 0.581, 3.307], [2.417, 12.134, 5.771], [2.683, 4.236, 2.181], [11.179, 10.0, 7.344], [13.453, 11.813, 4.766], [0.609, 11.214, 1.861], [14.282, 8.66, 13.591], [11.187, 6.291, 6.729], [9.691, 7.415, 9.581], [11.19, 6.85, 13.194], [13.032, 7.366, 9.701], [1.786, 0.29, 0.587], [12.916, 2.337, 13.278], [13.89, 1.892, 2.778], [6.148, 5.925, 8.732], [6.627, 8.283, 0.442], [7.204, 0.88, 6.421]], "Te": [[6.488, 11.716, 7.163], [11.501, 10.187, 11.097], [4.289, 4.034, 6.079], [2.488, 7.61, 1.393], [0.346, 8.45, 6.985], [6.279, 9.559, 10.606], [3.698, 10.963, 13.653], [0.287, 4.8, 5.515], [8.186, 12.589, 10.222], [3.768, 8.43, 6.689], [9.062, 1.147, 12.595], [3.626, 12.532, 9.724], [14.102, 12.455, 8.747], [13.505, 5.549, 1.402], [1.903, 9.279, 10.708], [4.976, 10.531, 3.416], [5.725, 1.394, 9.564], [5.434, 6.505, 3.901], [4.011, 6.588, 12.335], [0.488, 5.293, 12.327], [8.004, 5.213, 12.219], [12.026, 13.657, 1.147], [9.615, 10.931, 3.633], [11.38, 2.491, 6.53], [8.979, 11.245, 14.228], [8.555, 4.361, 5.072], [11.482, 3.792, 10.32], [2.249, 5.584, 8.577], [8.028, 8.237, 6.156], [6.849, 3.847, 0.988], [2.607, 0.764, 4.371], [9.538, 7.144, 2.45], [4.291, 2.433, 13.346], [12.885, 8.312, 3.612], [5.739, 14.291, 1.655]]}}, "structure_relaxed_by_dft": {"cubic_cell_side_angstrom": 14.552, "positions_angstrom": {"Ge": [[11.453, 0.542, 4.689], [9.047, 4.934, 9.615], [2.573, 10.049, 4.685], [1.763, 10.684, 8.341], [12.178, 4.725, 5.376], [0.022, 13.612, 6.319], [9.287, 0.377, 9.882], [0.857, 7.616, 4.571], [12.371, 8.392, 6.251], [5.29, 8.793, 12.975], [11.75, 11.037, 1.102], [13.166, 10.556, 13.528], [8.217, 13.265, 4.822], [1.658, 3.153, 10.097], [5.701, 5.019, 10.965], [0.511, 4.098, 3.102], [11.801, 14.427, 12.18], [10.473, 12.227, 11.993], [7.612, 5.572, 3.134], [11.262, 11.654, 5.577], [0.18, 13.136, 0.38], [4.141, 3.077, 10.8], [4.339, 1.348, 7.185], [0.778, 6.848, 10.477], [11.308, 5.3, 3.049], [7.734, 2.094, 4.448], [3.134, 0.139, 12.979], [9.803, 8.652, 12.269], [10.483, 3.293, 12.985], [3.934, 7.711, 9.856], [12.744, 3.13, 1.097], [7.949, 2.221, 8.577], [1.875, 9.834, 0.294], [3.375, 13.678, 2.318], [5.887, 9.953, 5.991], [4.076, 13.348, 7.357], [7.471, 7.968, 9.001], [1.395, 14.185, 9.679], [3.889, 2.975, 3.746], [5.438, 8.425, 2.151], [5.977, 2.292, 2.674], [12.491, 5.883, 11.689]], "Se": [[1.852, 1.418, 8.096], [10.52, 3.391, 1.809], [0.174, 12.262, 12.727], [1.024, 0.847, 11.682], [10.198, 13.61, 6.48], [11.653, 0.416, 9.676], [9.275, 0.626, 3.323], [2.324, 12.304, 5.9], [2.656, 4.27, 2.143], [11.346, 10.193, 7.449], [13.434, 12.082, 4.736], [0.822, 11.32, 1.851], [0.069, 8.645, 13.866], [11.223, 6.364, 6.846], [9.688, 7.476, 9.681], [11.292, 6.931, 13.442], [13.1, 7.138, 9.761], [1.793, 0.385, 0.591], [12.938, 2.445, 13.465], [13.98, 1.998, 2.822], [6.095, 5.979, 8.749], [6.865, 8.396, 0.146], [7.212, 0.93, 6.489]], "Te": [[6.396, 12.092, 7.3], [11.927, 10.116, 11.203], [4.644, 4.256, 5.875], [2.931, 7.838, 1.528], [0.243, 8.41, 7.116], [6.189, 9.697, 10.584], [3.832, 10.977, 13.525], [0.327, 4.922, 5.564], [8.609, 12.365, 10.161], [3.755, 8.722, 6.803], [9.203, 0.92, 12.537], [3.45, 12.575, 9.86], [14.099, 12.478, 8.803], [13.607, 5.673, 1.523], [1.808, 9.25, 10.798], [5.106, 10.842, 3.595], [5.648, 1.154, 9.701], [5.407, 6.545, 4.176], [4.013, 6.487, 12.48], [0.372, 5.169, 12.464], [7.981, 4.99, 12.136], [12.299, 13.716, 1.021], [9.551, 11.005, 3.776], [11.481, 2.527, 6.617], [9.472, 11.137, 14.182], [8.755, 4.353, 5.148], [11.464, 3.788, 10.477], [2.283, 5.64, 8.713], [8.075, 8.662, 6.55], [6.946, 4.092, 1.076], [2.716, 0.8, 4.386], [9.584, 7.259, 2.68], [4.115, 2.636, 13.356], [12.932, 8.437, 3.73], [5.781, 0.025, 1.497]]}}, "run_times": ["melt and quench on a learned NEP in LAMMPS, and an anneal on PET-MAD-S 1.6, 6 runs (100 atoms): 845 to 1,265 s each on 4 vCPUs (AMD EPYC).", "r²SCAN+rVV10 relaxation in VASP, 6 runs (100 atoms): 680 to 1,630 s each on 16 vCPUs (AMD EPYC, Intel Xeon).", "r²SCAN response to a field in VASP, 3 runs (100 atoms): 1,323 to 7,307 s each on 16 vCPUs (AMD EPYC, Intel Xeon).", "r²SCAN+rVV10 force constants in VASP, 2 runs (100 atoms): 595 to 1,056 s each on 16 vCPUs (AMD EPYC, Intel Xeon).", "r²SCAN+rVV10 elastic constants in VASP, 6 runs (100 atoms): 834 to 1,247 s each on 16 vCPUs (AMD EPYC).", "HSE06 levels in VASP, 4 runs (100 atoms): 160 to 351 s each on 16 vCPUs (AMD EPYC, Intel Xeon).", "r²SCAN optical spectrum in VASP, 4 runs (100 atoms): 342 to 907 s each on 16 vCPUs (AMD EPYC, Intel Xeon).", "r²SCAN response to a field in VASP, with no result: 158 s on 16 vCPUs (AMD EPYC)."]}